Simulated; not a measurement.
{"formula": "La2MgZrO", "space_group": "P4/mmm", "property": "Bader charges", "method": {"name": "r²SCAN, with Bader's analysis of the density", "program": "our DFT code", "known_error": "In our tests on over 100 crystals, our DFT code's and VASP's mean charges of an element differed by 0.01 e in the median, and by about 0.3 e at most, in perchlorates, where our DFT code's match a calculation with all the electrons."}, "notes": ["A Bader charge is not an oxidation state: in a salt it's usually smaller, and in an alloy it also counts how the atoms share the space.", "Our own script averages the atoms' charges, and gives any maximum of the density on a bond between two like atoms of a non-metal or metalloid to those atoms.", "Electrons between the atoms, as in an electride, count as an atom's unless the density has a maximum there.", "The remaining notes are on the crystal's structure and ground state.", "r²SCAN can give a metal moments that are too large, or that the real one lacks, and can choose the wrong order."], "structure": {"cell": {"a": 5.335, "c": 4.294}, "sites": [["La", "2e", 0, 0.5, 0.5], ["Mg", "1a", 0, 0, 0], ["Zr", "1c", 0.5, 0.5, 0], ["O", "1d", 0.5, 0.5, 0.5]], "relaxed_in": "r²SCAN", "starting_structure": "a calculated one from the Alexandria database"}, "values": {"mean_charges_e": {"La": 0.79, "Mg": 0.08, "Zr": -0.17, "O": -1.49}, "mean_basin_volumes_Å3": {"La": 28.4, "Mg": 21.3, "Zr": 31.9, "O": 12.3}}, "ground_state": {"method": "r²SCAN", "program": "our DFT code", "energy_above_hull_meV_per_atom": 84, "magnetic_order": "antiferromagnetic"}, "run_times": {"this_property": ["Our DFT code, r²SCAN single point with Bader charges (10 atoms, 350 k-points, spin-polarised): 51 s on 16 vCPUs (Intel Xeon)."]}}